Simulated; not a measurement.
{"formula": "ZrW2", "space_group": "Fd-3m", "property": "surface energy and work function", "of": {"face": "(1 1 0)", "termination": "half a plane of W, with ZrW at 1.35 Å beneath it as cut"}, "method": {"name": "r²SCAN on a slab", "program": "dft", "known_error": "In our r²SCAN tests, work functions were 0.2 eV too low on average and up to 0.7 (37 faces of 16 crystals), and five elements' mean surface energies within 21% of measurement; compounds' are untested."}, "notes": ["The surface stress is rough: in our test on one face of a metal, it went from 0.8 to 1.9 N/m with the mesh and the thickness.", "The cut leaves half of one plane on each side, and a face that ends in a whole plane can have very different values.", "The cut breaks 34.0 Zr–W (3.16 Å), 14.6 W–W (2.70 Å) and 4.9 Zr–Zr (3.30 Å) bonds per nm², for the two new faces together.", "The slab is bare and stoichiometric. A learned potential (PET-OMat) chose its cut and starting positions, from which r²SCAN relaxed it. A reconstruction may have been missed, and no other thickness was tried.", "The values leave out spin–orbit coupling."], "caution": "The crystal's structure or ground state is in some doubt; see the notes after the results.", "structure": {"origin_choice": 2, "cell": {"a": 7.632}, "sites": [["Zr", "8a", 0.125, 0.125, 0.125], ["W", "16d", 0.5, 0.5, 0.5]], "relaxed_in": "r²SCAN", "starting_structure": "a measured one from the Crystallography Open Database", "slab": {"atoms": 60, "thickness_A": 13.5, "surface_cell": {"a": 7.63, "b": 10.79, "gamma": 90.0}}}, "values": {"surface_energy_J_per_m2": 3.2, "work_function_eV": 3.91, "tensile_surface_stress_averaged_over_directions_N_per_m": 2.8, "outer_atoms_move_out_from_slab_middle_A": {"W": -0.24}}, "ground_state": {"method": "r²SCAN", "program": "dft", "energy_above_hull_meV_per_atom": 0, "magnetic_order": "none"}, "notes_on_the_results": {"notes": ["Another cut of this face gives 3.19 J/m², as the mean of its two sides.", "The remaining notes are on the crystal's structure and ground state.", "Learned potentials relaxed some other structures of this formula and put them higher, and DFT didn't calculate them, so one may still be lower."]}, "run_times": {"this_property": ["The learned potential PET-OMat, first guess at the structure, which DFT may not use (6 atoms): 8 s on 4 vCPUs (Intel Xeon).", "The learned potential PET-OMat, screening and relaxations of candidate slabs, 4 runs (at most 112 atoms): from 29 s (1 face) to 2.5 min (7 faces) on 16 vCPUs, summing to 4.9 min.", "r²SCAN relaxation in a fixed cell, 5 runs (cell with vacuum): from 37 s (24 atoms, 49 k-points, 7 steps) to 3.0 min (60 atoms, 20 k-points, 6 steps) on 16 vCPUs (AMD EPYC), summing to 7.0 min.", "r²SCAN relaxation in a fixed cell (30 atoms, 35 k-points, cell with vacuum, 6 steps): 5 s on one H100 GPU.", "r²SCAN single point, 7 runs: from 30 s (24 atoms, 121 k-points, cell with vacuum) to 4.3 min (60 atoms, 48 k-points, cell with vacuum) on 16 vCPUs (AMD EPYC), summing to 9.8 min.", "r²SCAN single point, 5 runs: from 27 s (6 atoms, 1,815 k-points) to 3.7 min (12 atoms, 990 k-points) on 4 vCPUs, summing to 9.2 min.", "Together these used 6.4 vCPU-hours and 5 s of an H100.", "These runs were for 6 cuts of its faces together."]}}